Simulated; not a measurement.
{"formula": "KCu2H3Se2O10", "space_group": "C2/m", "property": "magnetic ground state among collinear orders", "method": {"name": "r²SCAN+U (U = 3 eV on Cu)", "program": "dft", "known_error": "It can choose the wrong order, or give one to a crystal that really has none, and on three antiferromagnets of divalent Cu in our tests, r²SCAN with a U made the strongest coupling 1.3 to 1.9 times the measured one. Its competing phases and elements may have used one too. Put on one zero, their energies agreed within 0.13 meV per atom in nine of ten, but about one magnetic run in fifty ended in another state."}, "notes": ["The moments are spins alone, and a site's is that within a sphere whose radius is about 0.4 of its atom's shortest bond.", "A label such as O1 counts that element's sites, in the structure's order.", "In our tests on ten oxides and oxychlorides of divalent Cu, the gap in r²SCAN with a U missed measured ones by 0.4 eV on average, and was from 1.0 too narrow to 0.4 too wide."], "caution": "Some of these results are doubtful; see the notes after them.", "values": {"magnetic_order": "ferromagnetic", "kind_of_order_is_decided_in_this_method": false, "net_moment_μB_per_formula_unit": 2.0, "magnetisation_T": 0.11, "site_moments_μB": {"Cu": 0.75, "O1": 0.05, "O4": 0.05}, "list_of_orders": [{"order": "spins opposed in none of the Cu–Cu pairs at 3.22 Å, none at 4.56 Å and all at 7.06 Å", "energy_meV_per_magnetic_atom": -0.1}, {"order": "parallel spins", "energy_meV_per_magnetic_atom": 0}, {"order": "spins opposed in none of the Cu–Cu pairs at 3.22 Å, all at 4.56 Å and all at 7.06 Å", "energy_meV_per_magnetic_atom": 0.1}, {"order": "spins opposed in none of the Cu–Cu pairs at 3.22 Å, all at 4.56 Å and none at 7.06 Å", "energy_meV_per_magnetic_atom": 0.2}, {"order": "spins opposed in all of the Cu–Cu pairs at 3.22 Å, all at 4.56 Å and all at 7.06 Å", "energy_meV_per_magnetic_atom": 0.4}]}, "structure": {"cell": {"a": 9.112, "b": 6.43, "c": 7.88, "beta": 117.43}, "sites": [["K", "2a", 0, 0, 0], ["Cu", "4f", 0.25, 0.25, 0.5], ["H", "2c", 0, 0, 0.5], ["H", "4i", 0.1958, 0, 0.7069], ["Se", "4i", 0.4227, 0, 0.2121], ["O", "4i", 0.1506, 0, 0.5679], ["O", "4i", 0.3025, 0, 0.9837], ["O", "4i", 0.3126, 0, 0.3296], ["O", "8j", 0.0403, 0.2879, 0.2708]], "relaxed_in": "r²SCAN+U (U = 3 eV on Cu)", "starting_structure": "a calculated one from the Materials Cloud three-dimensional crystals database, as copied in the data set Massive Atomic Diversity"}, "ground_state": {"method": "r²SCAN+U", "program": "dft", "energy_above_hull_meV_per_atom": 0}, "notes_on_the_results": {"notes": ["By their coarse meshes of k-points, the list's energies can be several meV off.", "The lowest orders that were compared lie within 1 meV per magnetic atom of each other, so in this method the crystal would order only below about 10 K, if at all, unless other pairs of spins couple more strongly.", "The magnetic order is undecided, since the lowest states are too close to rank with confidence. One of them has opposed spins and no net moment, and the values are for another.", "No state is clearly lower than this one, of those found from 12 collinear starts. The list's distances and energies, per Cu, are from rougher runs with fewer k-points, on the structure relaxed from parallel spins. With the full k-points, and relaxed only where that promised a gain, the best other state lies 0.1 meV per Cu lower. That is so slight that parallel spins are shown by convention. In the rougher runs, an opposed order at +0.4 meV per Cu has a gap in r²SCAN+U that is 0.27 eV wider than parallel spins'. The list leaves out further states, from +0.5 up.", "The electrons with a U may settle in several states, and this is the lowest that a search found in this cell."]}}